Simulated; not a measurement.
{"formula": "VWFe2", "space_group": "P4/mmm", "property": "Bader charges", "method": {"name": "r²SCAN, with Bader's analysis of the density", "program": "our DFT code", "known_error": "In our tests on over 100 crystals, our DFT code's and VASP's mean charges of an element differed by 0.01 e in the median, and by about 0.3 e at most, in perchlorates, where our DFT code's match a calculation with all the electrons."}, "notes": ["A Bader charge is not an oxidation state: in a salt it's usually smaller, and in an alloy it also counts how the atoms share the space.", "Our own script averages the atoms' charges, and gives any maximum of the density on a bond between two like atoms of a non-metal or metalloid to those atoms.", "Electrons between the atoms, as in an electride, count as an atom's unless the density has a maximum there.", "The values leave out spin–orbit coupling.", "The remaining notes are on the crystal's structure and ground state.", "r²SCAN puts the magnetic metals Cr, Fe and Co too low in energy beside many of their compounds, so one that has been made can seem unstable, most of all where that element is among its competing phases.", "r²SCAN can give a metal moments that are too large, or that the real one lacks, and can choose the wrong order."], "structure": {"cell": {"a": 2.961, "c": 5.995}, "sites": [["V", "1a", 0, 0, 0], ["W", "1b", 0, 0, 0.5], ["Fe", "2h", 0.5, 0.5, 0.2355]], "relaxed_in": "r²SCAN", "starting_structure": "a calculated one from the Alexandria database"}, "values": {"mean_charges_e": {"V": 0.84, "W": 0.04, "Fe": -0.44}, "mean_basin_volumes_Å3": {"V": 10.4, "W": 16.4, "Fe": 12.9}}, "ground_state": {"method": "r²SCAN", "program": "our DFT code", "energy_above_hull_meV_per_atom": 198, "magnetic_order": "ferrimagnetic"}, "run_times": {"this_property": ["Our DFT code, r²SCAN single point with Bader charges (4 atoms, 3,872 k-points, spin-polarised): 1.7 min on 4 vCPUs (AMD EPYC)."]}}